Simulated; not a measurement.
{"material": "P4/nmm BiOCl(001) on P4₂/mnm IrO₂(110)", "what": "A dielectric film's permittivity, and the inverse capacitance of its ideal interface, calculated in r²SCAN+rVV10", "check_against_measurements": "The interface capacitance from this method failed its check against measurements, so it is only an ideal, abrupt interface's and shouldn't be taken for a real device's. On six measured capacitors it did worse than guessing, being about 60 m²/F too low for two of amorphous Al₂O₃, for which sapphire stood in, and from 7 too low to 9 too high for the others. The permittivities were far better than guessing, but also missed the bars that were set beforehand: the static one through a few crystals with soft modes, and the electronic one narrowly.", "cell": {"method": "Both lattices are from r²SCAN+rVV10 in VASP, and the electrode is strained to fit the film. This is the pair's smallest fit, whose faces needn't be those that would grow. The learned potential PET-MAD, with D3's dispersion, relaxed 32 placings and chose the endings and how the two lie. r²SCAN+rVV10 in our DFT code then relaxed the stack to 0.01 eV/Å, within any symmetry that it nearly had, and with the electrode's last 3 Å held where that potential left it. The DFT runs have no spin. It wasn't searched for unstable modes, and nothing tests whether the two would react.", "film": {"bulk_lattice_lengths_A": [3.893, 3.893, 7.352], "atoms": 150, "thickness_between_outer_atoms_A": 35.1, "plane_at_the_interface_before_relaxing": "5 Cl"}, "electrode": {"bulk_lattice_lengths_A": [4.47, 4.47, 3.159], "atoms": 96, "thickness_between_outer_atoms_A": 12.1, "plane_at_the_interface_before_relaxing": "4 O", "strain_in_the_plane": "−2.6% and −2.6%"}, "shortest_distance_across": "2.48 Å, from the electrode's Ir to the film's Cl"}, "with_frozen_ions": {"method": "r²SCAN+rVV10, with electrons and then holes drawn in by a charged sheet over the film. The ions are frozen.", "program": "our DFT code", "no_value": "The gate changed the filling of the film's own levels by more than our limit, which is 2% of the added carriers, with both electrons and holes. That says nothing of a real stack's leakage, since this functional's gaps are too narrow and the levels may belong to the film's cut faces."}, "bulk_crystal": {"method": "The dielectric response of the film's bulk crystal in r²SCAN+rVV10, along the film's normal, at 0 K and in a fixed cell", "program": "our DFT code", "known_error": "Against measurements, the electronic value was 5% too high on average (41 crystals). The static one was a median of 5% off (43), but up to 60% too high where a mode is soft, and over three times too high in rutile.", "pressure_at_this_lattice_GPa": -0.1, "static_permittivity": 11.8, "electronic_permittivity": 4.77}, "structure": {"about": "As relaxed above. The first 150 atoms are the film's.", "cell_in_the_plane_A": [[3.893, 7.786], [-7.786, 3.893]], "symbols": "Cl Bi O O Bi Cl Cl Bi O O Bi Cl Cl Bi O O Bi Cl Cl Bi O O Bi Cl Cl Bi O O Bi Cl Cl Bi O O Bi Cl Cl Bi O O Bi Cl Cl Bi O O Bi Cl Cl Bi O O Bi Cl Cl Bi O O Bi Cl Cl Bi O O Bi Cl Cl Bi O O Bi Cl Cl Bi O O Bi Cl Cl Bi O O Bi Cl Cl Bi O O Bi Cl Cl Bi O O Bi Cl Cl Bi O O Bi Cl Cl Bi O O Bi Cl Cl Bi O O Bi Cl Cl Bi O O Bi Cl Cl Bi O O Bi Cl Cl Bi O O Bi Cl Cl Bi O O Bi Cl Cl Bi O O Bi Cl Cl Bi O O Bi Cl O Ir Ir O O O O Ir Ir O O O O Ir Ir O O O O Ir Ir O O O O Ir Ir O O O O Ir Ir O O O O Ir Ir O O O O Ir Ir O O O O Ir Ir O O O O Ir Ir O O O O Ir Ir O O O O Ir Ir O O O O Ir Ir O O O O Ir Ir O O O O Ir Ir O O O O Ir Ir O O O", "positions_A": "-2.29 3.72 54.34; -4.24 5.66 52.97; -4.24 3.72 51.72; -2.29 5.66 51.72; -2.29 3.72 50.47; -4.24 5.66 49.14; -2.29 3.72 46.94; -4.24 5.66 45.61; -4.24 3.72 44.36; -2.29 5.66 44.36; -2.29 3.72 43.11; -4.24 5.67 41.78; -2.29 3.72 39.58; -4.24 5.67 38.25; -4.24 3.72 37.00; -2.29 5.67 37.00; -2.29 3.72 35.75; -4.24 5.67 34.42; -2.29 3.72 32.22; -4.24 5.67 30.89; -4.24 3.72 29.64; -2.29 5.67 29.64; -2.29 3.72 28.39; -4.23 5.67 27.06; -2.29 3.72 24.85; -4.27 5.70 23.51; -4.26 3.79 22.27; -2.33 5.67 22.33; -2.29 3.73 21.10; -3.66 6.12 19.24; -2.29 7.61 54.34; -4.24 9.56 52.97; -4.24 7.61 51.72; -2.29 9.56 51.72; -2.29 7.61 50.47; -4.24 9.56 49.14; -2.29 7.61 46.94; -4.24 9.56 45.61; -4.24 7.61 44.36; -2.29 9.56 44.36; -2.29 7.61 43.11; -4.24 9.56 41.78; -2.29 7.61 39.58; -4.24 9.56 38.25; -4.24 7.61 37.00; -2.29 9.56 37.00; -2.29 7.61 35.75; -4.24 9.56 34.42; -2.29 7.61 32.22; -4.24 9.56 30.89; -4.24 7.61 29.64; -2.29 9.56 29.64; -2.29 7.61 28.39; -4.24 9.56 27.06; -2.30 7.64 24.86; -4.24 9.57 23.51; -4.26 7.63 22.21; -2.31 9.65 22.31; -2.21 7.60 21.06; -4.21 9.59 19.37; -6.18 3.72 54.34; -0.35 1.77 52.97; -0.35 -0.17 51.72; -6.18 5.66 51.72; -6.18 3.72 50.47; -0.35 1.77 49.14; -6.19 3.72 46.94; -0.35 1.77 45.61; -0.35 -0.17 44.36; -6.19 5.66 44.36; -6.19 3.72 43.11; -0.35 1.77 41.78; -6.18 3.72 39.58; -0.35 1.77 38.25; -0.35 -0.17 37.00; -6.19 5.67 37.00; -6.18 3.72 35.75; -0.35 1.77 34.42; -6.19 3.72 32.22; -0.35 1.78 30.89; -0.35 -0.17 29.64; -6.18 5.67 29.64; -6.19 3.72 28.39; -0.35 1.77 27.06; -6.18 3.73 24.87; -0.32 1.75 23.50; -8.12 3.71 22.20; -6.19 5.67 22.15; -6.18 3.67 20.98; -0.87 1.38 19.28; 1.60 3.72 54.34; -0.35 5.66 52.97; -0.35 3.72 51.72; 1.60 5.66 51.72; 1.60 3.72 50.47; -0.35 5.66 49.14; 1.60 3.72 46.94; -0.35 5.66 45.61; -0.35 3.72 44.36; 1.60 5.66 44.36; 1.60 3.72 43.11; -0.35 5.67 41.78; 1.60 3.72 39.58; -0.35 5.67 38.25; -0.35 3.72 37.00; 1.60 5.67 37.00; 1.60 3.72 35.75; -0.35 5.67 34.42; 1.60 3.72 32.22; -0.35 5.67 30.89; -0.35 3.72 29.64; 1.60 5.67 29.64; 1.60 3.72 28.39; -0.35 5.67 27.05; 1.59 3.71 24.87; -0.33 5.65 23.57; -0.33 3.66 22.25; 1.62 5.58 22.29; 1.60 3.77 20.97; -0.46 5.69 20.07; 1.60 7.61 54.34; -0.35 9.56 52.97; -0.35 7.61 51.72; -2.29 1.77 51.72; 1.60 7.61 50.47; -0.35 9.56 49.14; 1.60 7.61 46.94; -0.35 9.56 45.61; -0.35 7.61 44.36; -2.29 1.77 44.36; 1.60 7.61 43.11; -0.35 9.56 41.78; 1.60 7.61 39.58; -0.35 9.56 38.25; -0.35 7.61 37.00; -2.29 1.77 37.00; 1.60 7.61 35.75; -0.35 9.56 34.42; 1.60 7.61 32.22; -0.35 9.56 30.89; -0.35 7.61 29.64; -2.29 1.77 29.64; 1.60 7.61 28.39; -0.34 9.56 27.05; 1.61 7.59 24.86; -4.24 1.80 23.57; -0.34 7.61 22.44; -2.25 1.78 22.32; 1.51 7.62 21.03; -4.15 1.74 20.12; -1.04 0.93 6.00; -5.82 5.82 7.27; 3.42 7.28 7.18; -6.44 3.99 7.03; -4.21 4.74 7.28; -0.92 0.97 8.46; -6.10 5.73 9.18; -1.07 0.91 10.41; -5.45 4.32 10.43; -3.66 4.92 10.31; -7.25 3.72 10.52; -5.88 5.80 11.67; -1.20 0.86 12.38; -6.02 5.75 13.62; 3.22 7.21 13.65; -6.66 3.92 13.57; -4.41 4.67 13.72; -1.17 0.88 14.90; -6.12 5.72 15.55; -1.22 0.89 16.87; -5.63 4.27 16.81; -3.83 4.83 16.72; -7.41 3.67 16.89; -6.11 5.72 18.03; -3.96 9.69 6.00; -4.84 2.90 7.27; -3.39 8.26 7.18; -1.58 8.86 7.03; -3.24 1.82 7.28; -3.84 9.73 8.46; -5.12 2.80 9.19; -3.99 9.68 10.41; -0.59 9.19 10.44; -2.68 2.00 10.31; -2.39 8.59 10.52; -4.91 2.88 11.69; -4.11 9.63 12.39; -5.05 2.83 13.65; -3.59 8.19 13.65; -1.79 8.79 13.59; -3.44 1.75 13.73; -4.05 9.65 14.92; -5.15 2.78 15.60; -4.15 9.61 16.89; -0.75 9.13 16.88; -2.86 1.97 16.86; -2.54 8.51 16.97; -5.17 2.87 18.05; -2.99 6.77 6.00; 0.02 7.77 7.27; -2.41 5.34 7.18; -0.61 5.94 7.03; 1.63 6.68 7.28; -2.87 6.81 8.46; -0.26 7.67 9.19; -3.02 6.76 10.41; 0.39 6.27 10.44; 2.18 6.86 10.31; -1.42 5.67 10.52; -0.04 7.75 11.70; -3.15 6.73 12.38; -0.18 7.70 13.67; -2.61 5.28 13.62; -0.81 5.87 13.56; 1.43 6.61 13.72; -3.01 6.76 14.90; -0.27 7.67 15.63; -3.19 6.66 16.86; 0.24 6.21 16.87; 2.03 6.83 16.87; -1.55 5.59 16.91; -0.22 7.67 18.09; -2.01 3.85 6.00; 1.00 4.85 7.27; -1.44 2.42 7.18; 0.37 3.02 7.03; -5.18 7.65 7.28; -1.90 3.89 8.46; 0.71 4.76 9.19; -2.04 3.84 10.40; 1.36 3.35 10.43; -4.63 7.84 10.30; -0.44 2.75 10.52; 0.93 4.83 11.68; -2.17 3.79 12.37; 0.79 4.78 13.64; -1.64 2.34 13.62; 0.16 2.94 13.54; -5.38 7.59 13.70; -1.96 3.87 14.83; 0.72 4.76 15.59; -2.21 3.77 16.75; 1.21 3.29 16.81; -4.78 7.77 16.80; -0.59 2.73 16.82; 0.82 4.71 18.05"}, "run_times": ["structure search with the learned potential PET-MAD and D3 (246 atoms): 549 s on 16 vCPUs (Intel Xeon).", "r²SCAN+rVV10 relaxation of the stack in our DFT code (246 atoms): 1,105 s on 32 vCPUs (AMD EPYC).", "r²SCAN+rVV10 gating of the stack with frozen ions in our DFT code, 2 runs (246 atoms): 1,293 to 1,310 s each on 32 vCPUs (AMD EPYC).", "r²SCAN+rVV10 dielectric response of the bulk crystal in our DFT code (6 atoms): 39 s on 16 vCPUs (AMD EPYC)."]}